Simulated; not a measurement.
{"material": "β-Al₀.₅Ga₁.₅O₃/β-Al₁.₅In₀.₅O₃ on β-Ga₂O₃(−201)", "family": "junctions of β-Ga₂O₃'s alloys", "design": {"substrate": "beta-Ga2O3", "face": "-201", "first": "beta-Al0.5Ga1.5O3", "second": "beta-Al1.5In0.5O3"}, "junction": "β-Al₀.₅Ga₁.₅O₃/β-Al₁.₅In₀.₅O₃ on β-Ga₂O₃(−201)", "structure": "β-gallia", "substrate": "β-Ga₂O₃", "face": "(−201)", "method": {"program": "dft", "version": "0.2.0 for most permittivities and relaxations of superlattices", "settings": "PAW at 520 eV. Each layer is relaxed in r²SCAN as a strained bulk crystal. Its band edges are those of a dielectric-dependent hybrid, which is PBE0 with its share of exact exchange set once to the inverse of the layer's electronic permittivity in r²SCAN. r²SCAN adds the shifts from a finer k-mesh and from spin–orbit coupling. The potentials at the atoms of an r²SCAN superlattice line up the two layers, whose middles are held while the interfaces relax, and the barriers are the mean of its two interfaces'."}, "check_against_measurements": {"summary": "The barrier for electrons was compared with 10 measured junctions of β-(Al,Ga)₂O₃ on β-Ga₂O₃ (Bhuiyan et al., 2020, 2021 and 2023; Wakabayashi et al., 2018), each a valence offset from photoemission plus measured gaps, with up to 52% Al, which was rounded to eighths. Its mean error was 0.07 eV in a value and 0.12 eV in a change between two junctions, but nine of the ten come from one laboratory and are uncertain by 0.15 to 0.2 eV, and four are on (100), which isn't offered here since its calculated value depends by up to 0.2 eV on where the alloy's cell is cut. The barrier for holes, on which the type of alignment rests, failed its check, and the face's effect, alloys with In or more Al, other substrates and the gaps are unchecked.", "properties": {"barrier for electrons": {"bar": "met", "least_change_taken_as_resolved": "0.2 eV"}}, "failed": {"barrier for holes": "an error in a change of 0.133 eV, against a bar of 0.06 and 0.125 for predicting no change"}}, "warnings": "An alloy is one small ordered cell, the interfaces are undoped, and the atoms don't vibrate. Whether a layer could be grown, or would relax its strain, separate or take another structure, is untested.", "definitions": "The barrier for electrons is the second layer's conduction edge less the first's, and that for holes is the first's valence edge less the second's. Of the four methods, the last is the result, and the only one that the check against measurements speaks of. The substrate only sets the lattice in the plane. Strain is positive under tension, against a lattice that in an alloy is interpolated linearly between calculated ones.", "barriers_from_the_first_layer_into_the_second_eV": {"r²SCAN": {"electrons": 0.629, "holes": -0.183}, "HSE06": {"electrons": 0.529, "holes": -0.152}, "dielectric-dependent hybrid": {"electrons": 0.631, "holes": 0.066}, "that hybrid with spin–orbit coupling": {"electrons": 0.632, "holes": 0.066}}, "calculated_alignment": "between straddling and staggered, as one barrier is under 0.1 eV", "layers": [{"material": "β-Al₀.₅Ga₁.₅O₃", "is_an_ordered_model_of_an_alloy": true, "strains_along_the_cell_vectors_in_the_plane_percent": [0.95, 1.06], "principal_strains_in_the_plane_percent": [0.95, 1.06], "strain_along_the_growth_percent": -0.75, "mean_bonds_A": {"Al–O": 1.952, "Ga–O": 2.0, "Ga–O in tetrahedra": 1.849}, "electronic_permittivity_r2scan": 3.57, "share_of_exact_exchange": 0.28, "orbitals_of_the_edges_r2scan": {"valence": {"O 2p": 0.984, "Ga 3d": 0.01}, "conduction": {"O 2s": 0.305, "O 2p": 0.045, "Al 3s": 0.078, "Ga 4s": 0.562, "Ga 4p": 0.009}}, "gap_eV": {"r²SCAN": 3.244, "HSE06": 4.371, "dielectric-dependent hybrid": 5.409, "that hybrid with spin–orbit coupling": 5.409}, "structure_before_relaxing_A": {"symbols": ["O", "O", "O", "O", "O", "O", "O", "O", "O", "O", "O", "O", "Al", "Ga", "Al", "Ga", "Ga", "Ga", "Ga", "Ga"], "cell": [[14.736743, 0.0, 0.0], [0.0, 3.039, 0.0], [3.377972, 0.0, 4.624077]], "positions": [[3.282477, 0.0, 1.003425], [10.650848, 1.5195, 1.003425], [13.048335, 0.0, 1.017297], [5.679963, 1.5195, 1.017297], [8.204587, 0.0, 1.22538], [15.572959, 1.5195, 1.22538], [9.910128, 0.0, 3.398696], [2.541756, 1.5195, 3.398696], [5.066381, 0.0, 3.60678], [12.434753, 1.5195, 3.60678], [14.832239, 0.0, 3.620652], [7.463867, 1.5195, 3.620652], [5.030761, 0.0, 0.027744], [12.399132, 1.5195, 0.027744], [13.083955, 0.0, 4.596332], [5.715583, 1.5195, 4.596332], [14.710956, 0.0, 1.78027], [7.342584, 1.5195, 1.78027], [3.40376, 0.0, 2.843807], [10.772131, 1.5195, 2.843807]]}, "structure_after_relaxing_A": {"symbols": ["O", "O", "O", "O", "O", "O", "O", "O", "O", "O", "O", "O", "Al", "Ga", "Al", "Ga", "Ga", "Ga", "Ga", "Ga"], "cell": [[14.736743, 0.0, 0.0], [0.0, 3.039, 0.0], [3.438344, 0.0, 4.616815]], "positions": [[3.378862, -0.0, 0.982559], [10.616387, 1.5195, 1.002012], [13.048662, 0.0, 1.018522], [5.714154, 1.5195, 0.951101], [8.254055, -0.0, 1.183468], [15.601822, 1.5195, 1.215454], [9.921033, 0.0, 3.433347], [2.573265, 1.5195, 3.401361], [5.126425, -0.0, 3.598293], [12.460933, 1.5195, 3.665714], [14.796225, 0.0, 3.634257], [7.5587, 1.5195, 3.614803], [5.054068, 0.0, 0.006472], [12.36268, 1.5195, 0.022532], [13.121019, -0.0, 4.610343], [5.812408, 1.5195, 4.594283], [14.721225, 0.0, 1.770674], [7.374949, 1.5195, 1.746745], [3.453862, -0.0, 2.846142], [10.800138, 1.5195, 2.87007]]}}, {"material": "β-Al₁.₅In₀.₅O₃", "is_an_ordered_model_of_an_alloy": true, "strains_along_the_cell_vectors_in_the_plane_percent": [-0.7, 0.13], "principal_strains_in_the_plane_percent": [-0.7, 0.13], "strain_along_the_growth_percent": 0.64, "mean_bonds_A": {"In–O": 2.135, "Al–O": 1.966, "Al–O in tetrahedra": 1.773}, "electronic_permittivity_r2scan": 3.22, "share_of_exact_exchange": 0.311, "orbitals_of_the_edges_r2scan": {"valence": {"O 2p": 0.969, "Al 3p": 0.02}, "conduction": {"O 2s": 0.283, "O 2p": 0.094, "In 5s": 0.316, "In 5p": 0.022, "Al 3s": 0.277, "Al 3p": 0.008}}, "gap_eV": {"r²SCAN": 3.689, "HSE06": 4.748, "dielectric-dependent hybrid": 6.105, "that hybrid with spin–orbit coupling": 6.107}, "structure_before_relaxing_A": {"symbols": ["O", "O", "O", "O", "O", "O", "O", "O", "O", "O", "O", "O", "In", "Al", "In", "Al", "Al", "Al", "Al", "Al"], "cell": [[14.736743, 0.0, 0.0], [0.0, 3.039, 0.0], [3.419624, 0.0, 4.662337]], "positions": [[3.291515, 0.0, 1.011727], [10.659887, 1.5195, 1.011727], [13.057498, 0.0, 1.025714], [5.689126, 1.5195, 1.025714], [8.215625, 0.0, 1.235519], [15.583997, 1.5195, 1.235519], [9.940742, 0.0, 3.426818], [2.57237, 1.5195, 3.426818], [5.098869, 0.0, 3.636623], [12.467241, 1.5195, 3.636623], [14.864852, 0.0, 3.65061], [7.496481, 1.5195, 3.65061], [5.031011, 0.0, 0.027974], [12.399382, 1.5195, 0.027974], [13.125357, 0.0, 4.634363], [5.756985, 1.5195, 4.634363], [14.726992, 0.0, 1.795], [7.35862, 1.5195, 1.795], [3.429376, 0.0, 2.867337], [10.797747, 1.5195, 2.867337]]}, "structure_after_relaxing_A": {"symbols": ["O", "O", "O", "O", "O", "O", "O", "O", "O", "O", "O", "O", "In", "Al", "In", "Al", "Al", "Al", "Al", "Al"], "cell": [[14.736743, 0.0, 0.0], [0.0, 3.039, 0.0], [3.430259, 0.0, 4.684095]], "positions": [[3.108828, -0.0, 1.102677], [10.919621, 1.5195, 1.043798], [13.232139, 0.0, 0.911394], [5.725048, 1.5195, 1.155835], [8.078331, -0.0, 1.393071], [15.531654, 1.5195, 1.266395], [10.088671, 0.0, 3.291024], [2.635349, 1.5195, 3.4177], [4.934863, -0.0, 3.772701], [12.441954, 1.5195, 3.52826], [15.058174, 0.0, 3.581418], [7.247382, 1.5195, 3.640297], [4.973651, -0.0, -0.023562], [12.570329, 1.5195, -0.033786], [13.193351, 0.0, 4.707657], [5.596673, 1.5195, 4.717881], [14.787523, 0.0, 1.78316], [7.28873, 1.5195, 1.870573], [3.379479, -0.0, 2.900934], [10.878273, 1.5195, 2.813522]]}}], "superlattice": {"thicknesses_A": {"β-Al₀.₅Ga₁.₅O₃": 13.9, "β-Al₁.₅In₀.₅O₃": 14.1}, "atoms_held": [1, 4, 7, 10, 13, 16, 19, 22, 25, 28, 31, 34, 37, 40, 43, 46, 49, 52, 55, 58, 61, 64, 67, 70, 73, 76, 79, 82, 85, 88, 91, 94, 97, 100, 103, 106, 109, 112, 115, 118], "structure_before_relaxing_A": {"symbols": ["O", "O", "O", "O", "O", "O", "O", "O", "O", "O", "O", "O", "O", "O", "O", "O", "O", "O", "O", "O", "O", "O", "O", "O", "O", "O", "O", "O", "O", "O", "O", "O", "O", "O", "O", "O", "Al", "Al", "Al", "Ga", "Ga", "Ga", "Al", "Al", "Al", "Ga", "Ga", "Ga", "Ga", "Ga", "Ga", "Ga", "Ga", "Ga", "Ga", "Ga", "Ga", "Ga", "Ga", "Ga", "O", "O", "O", "O", "O", "O", "O", "O", "O", "O", "O", "O", "O", "O", "O", "O", "O", "O", "O", "O", "O", "O", "O", "O", "O", "O", "O", "O", "O", "O", "O", "O", "O", "O", "O", "O", "In", "In", "In", "Al", "Al", "Al", "In", "In", "In", "Al", "Al", "Al", "Al", "Al", "Al", "Al", "Al", "Al", "Al", "Al", "Al", "Al", "Al", "Al"], "cell": [[14.736743, 0.0, 0.0], [0.0, 3.039, 0.0], [5.869066, 0.0, 27.90273]], "positions": [[3.378862, 0.0, 0.982559], [6.817206, 0.0, 5.599374], [10.25555, 0.0, 10.216189], [10.616387, 1.5195, 1.002012], [14.054731, 1.5195, 5.618827], [2.756332, 1.5195, 10.235642], [13.048662, 0.0, 1.018522], [1.750263, 0.0, 5.635337], [5.188607, 0.0, 10.252152], [5.714154, 1.5195, 0.951101], [9.152498, 1.5195, 5.567916], [12.590842, 1.5195, 10.184731], [8.254055, 0.0, 1.183468], [11.692399, 0.0, 5.800283], [15.130743, 0.0, 10.417098], [0.865079, 1.5195, 1.215454], [4.303423, 1.5195, 5.832269], [7.741767, 1.5195, 10.449084], [9.921033, 0.0, 3.433347], [13.359377, 0.0, 8.050162], [16.797721, 0.0, 12.666977], [2.573265, 1.5195, 3.401361], [6.011609, 1.5195, 8.018176], [9.449953, 1.5195, 12.634991], [5.126425, 0.0, 3.598293], [8.564769, 0.0, 8.215108], [12.003113, 0.0, 12.831923], [12.460933, 1.5195, 3.665714], [15.899277, 1.5195, 8.282529], [4.600878, 1.5195, 12.899344], [14.796225, 0.0, 3.634257], [3.497826, 0.0, 8.251072], [6.93617, 0.0, 12.867887], [7.5587, 1.5195, 3.614803], [10.997044, 1.5195, 8.231618], [14.435388, 1.5195, 12.848433], [5.054068, 0.0, 0.006472], [8.492412, 0.0, 4.623287], [11.930756, 0.0, 9.240102], [12.36268, 1.5195, 0.022532], [1.064281, 1.5195, 4.639347], [4.502625, 1.5195, 9.256162], [13.121019, 0.0, 4.610343], [16.559363, 0.0, 9.227158], [5.260964, 0.0, 13.843973], [5.812408, 1.5195, 4.594283], [9.250752, 1.5195, 9.211098], [12.689096, 1.5195, 13.827913], [14.721225, 0.0, 1.770674], [3.422826, 0.0, 6.387489], [6.86117, 0.0, 11.004304], [7.374949, 1.5195, 1.746745], [10.813293, 1.5195, 6.36356], [14.251637, 1.5195, 10.980375], [3.453862, 0.0, 2.846142], [6.892206, 0.0, 7.462957], [10.33055, 0.0, 12.079772], [10.800138, 1.5195, 2.87007], [14.238482, 1.5195, 7.486885], [2.940083, 1.5195, 12.1037], [13.42386, 0.0, 14.953122], [16.854119, 0.0, 19.637217], [5.547635, 0.0, 24.321312], [6.49791, 1.5195, 14.894243], [9.928169, 1.5195, 19.578338], [13.358428, 1.5195, 24.262433], [8.810428, 0.0, 14.761839], [12.240687, 0.0, 19.445934], [15.670946, 0.0, 24.130029], [16.04008, 1.5195, 15.00628], [4.733596, 1.5195, 19.690375], [8.163855, 1.5195, 24.37447], [3.65662, 0.0, 15.243516], [7.086879, 0.0, 19.927611], [10.517138, 0.0, 24.611706], [11.109943, 1.5195, 15.11684], [14.540202, 1.5195, 19.800935], [17.970461, 1.5195, 24.48503], [5.66696, 0.0, 17.141469], [9.097219, 0.0, 21.825564], [12.527478, 0.0, 26.509659], [12.950381, 1.5195, 17.268145], [16.38064, 1.5195, 21.95224], [19.810899, 1.5195, 26.636335], [15.249895, 0.0, 17.623146], [18.680154, 0.0, 22.307241], [7.37367, 0.0, 26.991336], [8.020243, 1.5195, 17.378705], [11.450502, 1.5195, 22.0628], [14.880761, 1.5195, 26.746895], [10.636463, 0.0, 17.431863], [14.066722, 0.0, 22.115958], [17.496981, 0.0, 26.800053], [17.562414, 1.5195, 17.490742], [6.25593, 1.5195, 22.174837], [9.686189, 1.5195, 26.858932], [15.288683, 0.0, 13.826883], [3.982199, 0.0, 18.510978], [7.412458, 0.0, 23.195073], [8.148618, 1.5195, 13.816659], [11.578877, 1.5195, 18.500754], [15.009136, 1.5195, 23.184849], [8.77164, 0.0, 18.558102], [12.201899, 0.0, 23.242197], [9.763092, 0.0, 0.023562], [15.911705, 1.5195, 18.568326], [19.341964, 1.5195, 23.252421], [2.166414, 1.5195, 0.033786], [10.365812, 0.0, 15.633605], [13.796071, 0.0, 20.3177], [17.22633, 0.0, 25.001795], [17.603762, 1.5195, 15.721018], [6.297278, 1.5195, 20.405113], [9.727537, 1.5195, 25.089208], [13.694511, 0.0, 16.751379], [17.12477, 0.0, 21.435474], [5.818286, 0.0, 26.119569], [6.456562, 1.5195, 16.663967], [9.886821, 1.5195, 21.348062], [13.31708, 1.5195, 26.032157]]}, "structure_after_relaxing_A": {"symbols": ["O", "O", "O", "O", "O", "O", "O", "O", "O", "O", "O", "O", "O", "O", "O", "O", "O", "O", "O", "O", "O", "O", "O", "O", "O", "O", "O", "O", "O", "O", "O", "O", "O", "O", "O", "O", "Al", "Al", "Al", "Ga", "Ga", "Ga", "Al", "Al", "Al", "Ga", "Ga", "Ga", "Ga", "Ga", "Ga", "Ga", "Ga", "Ga", "Ga", "Ga", "Ga", "Ga", "Ga", "Ga", "O", "O", "O", "O", "O", "O", "O", "O", "O", "O", "O", "O", "O", "O", "O", "O", "O", "O", "O", "O", "O", "O", "O", "O", "O", "O", "O", "O", "O", "O", "O", "O", "O", "O", "O", "O", "In", "In", "In", "Al", "Al", "Al", "In", "In", "In", "Al", "Al", "Al", "Al", "Al", "Al", "Al", "Al", "Al", "Al", "Al", "Al", "Al", "Al", "Al"], "cell": [[14.736743, 0.0, 0.0], [0.0, 3.039, 0.0], [5.869066, 0.0, 27.90273]], "positions": [[3.286797, 0.0, 0.919633], [6.817206, 0.0, 5.599374], [10.240803, 0.0, 10.228482], [10.808689, 1.5195, 1.040275], [14.054731, 1.5195, 5.618827], [2.778974, 1.5195, 10.194813], [13.160799, 0.0, 0.929851], [1.750263, 0.0, 5.635337], [5.184561, 0.0, 10.294486], [5.596714, 1.5195, 0.88513], [9.152498, 1.5195, 5.567916], [12.568852, 1.5195, 10.168056], [8.027267, 0.0, 1.281782], [11.692399, 0.0, 5.800283], [15.135157, 0.0, 10.437767], [0.947466, 1.5195, 1.206523], [4.303423, 1.5195, 5.832269], [7.719595, 1.5195, 10.441898], [9.916618, 0.0, 3.412678], [13.359377, 0.0, 8.050162], [17.024508, 0.0, 12.568663], [2.595438, 1.5195, 3.408547], [6.011609, 1.5195, 8.018176], [9.367566, 1.5195, 12.643922], [5.130472, 0.0, 3.555959], [8.564769, 0.0, 8.215108], [11.890976, 0.0, 12.920594], [12.482923, 1.5195, 3.682389], [15.899277, 1.5195, 8.282529], [4.718318, 1.5195, 12.965315], [14.810973, 0.0, 3.621963], [3.497826, 0.0, 8.251072], [7.028235, 0.0, 12.930812], [7.536058, 1.5195, 3.655632], [10.997044, 1.5195, 8.231618], [14.243086, 1.5195, 12.81017], [4.953484, 0.0, -0.053398], [8.492412, 0.0, 4.623287], [11.913405, 0.0, 9.236299], [12.504712, 1.5195, -0.086239], [1.064281, 1.5195, 4.639347], [4.516541, 1.5195, 9.24503], [13.13837, 0.0, 4.614146], [16.559363, 0.0, 9.227158], [5.361548, 0.0, 13.903843], [5.798491, 1.5195, 4.605415], [9.250752, 1.5195, 9.211098], [12.547063, 1.5195, 13.936684], [14.79382, 0.0, 1.74431], [3.422826, 0.0, 6.387489], [6.874487, 0.0, 11.064717], [7.175589, 1.5195, 1.823243], [10.813293, 1.5195, 6.36356], [14.218963, 1.5195, 10.950735], [3.440545, 0.0, 2.785728], [6.892206, 0.0, 7.462957], [10.257955, 0.0, 12.106136], [10.832812, 1.5195, 2.89971], [14.238482, 1.5195, 7.486885], [3.139443, 1.5195, 12.027202], [13.503088, 0.0, 15.008028], [16.854119, 0.0, 19.637217], [5.549678, 0.0, 24.306352], [6.317437, 1.5195, 14.882607], [9.928169, 1.5195, 19.578338], [13.299866, 1.5195, 24.321756], [8.708433, 0.0, 14.842402], [12.240687, 0.0, 19.445934], [15.653026, 0.0, 24.110892], [16.183098, 1.5195, 15.022435], [4.733596, 1.5195, 19.690375], [8.161296, 1.5195, 24.402801], [3.886177, 0.0, 15.146812], [7.086879, 0.0, 19.927611], [10.493071, 0.0, 24.559589], [11.034206, 1.5195, 15.137216], [14.540202, 1.5195, 19.800935], [17.968389, 1.5195, 24.475796], [5.691028, 0.0, 17.193586], [9.097219, 0.0, 21.825564], [12.297921, 0.0, 26.606363], [12.952452, 1.5195, 17.277379], [16.38064, 1.5195, 21.95224], [19.886636, 1.5195, 26.615959], [15.267815, 0.0, 17.642283], [18.680154, 0.0, 22.307241], [7.475665, 0.0, 26.910773], [8.022802, 1.5195, 17.350374], [11.450502, 1.5195, 22.0628], [14.737743, 1.5195, 26.73074], [10.63442, 0.0, 17.446823], [14.066722, 0.0, 22.115958], [17.417753, 0.0, 26.745147], [17.620975, 1.5195, 17.431419], [6.25593, 1.5195, 22.174837], [9.866661, 1.5195, 26.870568], [15.371612, 0.0, 13.87128], [3.982199, 0.0, 18.510978], [7.428604, 0.0, 23.195985], [8.010634, 1.5195, 13.924712], [11.578877, 1.5195, 18.500754], [14.989709, 1.5195, 23.189044], [8.755494, 0.0, 18.55719], [12.201899, 0.0, 23.242197], [9.680163, 0.0, -0.020835], [15.931133, 1.5195, 18.564131], [19.341964, 1.5195, 23.252421], [2.304398, 1.5195, -0.074267], [10.297239, 0.0, 15.669592], [13.796071, 0.0, 20.317701], [17.207514, 0.0, 24.951219], [17.792379, 1.5195, 15.641899], [6.297278, 1.5195, 20.405113], [9.752744, 1.5195, 25.092214], [13.713328, 0.0, 16.801957], [17.12477, 0.0, 21.435475], [5.88686, 0.0, 26.083583], [6.431354, 1.5195, 16.660961], [9.886821, 1.5195, 21.348062], [13.128462, 1.5195, 26.111276]]}}, "run_times": ["r²SCAN relaxation of a strained layer in the DFT code, 2 runs (20 atoms): 30 to 45 s each on 16 vCPUs (AMD EPYC, Intel Xeon).", "r²SCAN bands and permittivity of a strained layer in the DFT code, 2 runs (20 atoms): 51 to 75 s each on 16 vCPUs (AMD EPYC).", "r²SCAN, HSE06, dielectric-dependent hybrid and spin–orbit levels of a strained layer in the DFT code, 2 runs (20 atoms): 57 to 83 s each on 16 vCPUs (AMD EPYC).", "r²SCAN relaxation of the superlattice (120 atoms): 39 s on 16 vCPUs (AMD EPYC)."]}